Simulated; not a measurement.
{"formula": "C14H15BrN2O", "space_group": "P2_1", "property": "effective masses", "method": {"name": "r²SCAN+rVV10 without spin–orbit coupling or phonons, as the bare bands' conductivity masses, averaged over each edge's carriers at 300 K", "program": "The DFT code and BoltzTraP2 26.3.1"}, "notes": ["A carrier's mass is the harmonic mean over directions.", "The distance to the next band is the least at one k-point, among the states within 0.1 eV of the edge.", "Values are capped at 50 mₑ. A heavier mass is only rough, and the interpolation's noise can make it far too light.", "Coordinates of k are in the reciprocal axes of the conventional cell.", "The remaining notes are on the crystal's structure and ground state.", "In a crystal of molecules, the gap in r²SCAN+rVV10 was typically 35 to 45% narrower than by G₀W₀ in our tests."], "structure": {"cell": {"a": 9.146, "b": 5.888, "c": 12.115, "beta": 98.83}, "sites": [["C", "2a", 0.0377, 0, 0.1794], ["C", "2a", 0.0544, 0.2575, 0.6601], ["C", "2a", 0.0744, 0.3435, 0.7835], ["C", "2a", 0.0737, 0.2115, 0.2291], ["C", "2a", 0.0879, 0.8023, 0.4184], ["C", "2a", 0.1096, 0.9338, 0.0908], ["C", "2a", 0.1763, 0.3532, 0.1906], ["C", "2a", 0.2146, 0.0717, 0.0525], ["C", "2a", 0.2243, 0.4454, 0.7586], ["C", "2a", 0.2453, 0.2816, 0.1023], ["C", "2a", 0.2583, 0.6823, 0.7847], ["C", "2a", 0.295, 0.2985, 0.5819], ["C", "2a", 0.4241, 0.4563, 0.5884], ["C", "2a", 0.448, 0.9196, 0.3456], ["H", "2a", 0.0219, 0.2683, 0.299], ["H", "2a", 0.0849, 0.0789, 0.6563], ["H", "2a", 0.0831, 0.7712, 0.0503], ["H", "2a", 0.095, 0.2036, 0.8425], ["H", "2a", 0.1067, 0.6401, 0.5633], ["H", "2a", 0.1282, 0.9735, 0.4056], ["H", "2a", 0.1733, 0.6824, 0.4003], ["H", "2a", 0.2022, 0.5177, 0.2287], ["H", "2a", 0.2448, 0.2662, 0.4954], ["H", "2a", 0.2695, 0.016, 0.984], ["H", "2a", 0.3171, 0.3388, 0.7958], ["H", "2a", 0.3292, 0.135, 0.6215], ["H", "2a", 0.3578, 0.0406, 0.3385], ["H", "2a", 0.4075, 0.6126, 0.5401], ["H", "2a", 0.4304, 0.7668, 0.2949], ["O", "2a", 0.0632, 0.7845, 0.5303], ["N", "2a", 0.1798, 0.4043, 0.6373], ["N", "2a", 0.2794, 0.8737, 0.8005], ["Br", "2a", 0.3824, 0.4786, 0.0475]], "relaxed_in": "r²SCAN+rVV10", "starting_structure": "a measured one from the Crystallography Open Database"}, "values": {"electron_mass_mₑ": 6.3, "electron_masses_by_direction_mₑ": {"along b": 2.3, "at 3° from a": 35, "at 3° from the normal to the ab plane": "over 50"}, "electron_density_of_states_mass_mₑ": 11, "effective_density_of_conduction_states_at_300_K_per_cm3": 8.8e+20, "conduction_bottom_at": "zone-boundary point k = (0, 0.5, 0)", "distance_to_the_next_conduction_band_eV": 0.0, "hole_mass_mₑ": 8.3, "hole_masses_by_direction_mₑ": {"along b": 4.1, "at 6° from [10−1]": 14, "at 22° from [101]": 20}, "hole_density_of_states_mass_mₑ": 8.8, "effective_density_of_valence_states_at_300_K_per_cm3": 6.5e+20, "valence_top_at": "near k = (0.5, 0.37, −0.5)", "distance_to_the_next_valence_band_eV": 0.0}, "ground_state": {"method": "r²SCAN+rVV10", "program": "dft", "energy_above_hull_meV_per_atom": 293, "magnetic_order": "none"}, "notes_on_the_results": {"notes": ["Electrons, whose edge lies at the zone-boundary point k = (0, 0.5, 0): 2.27 mₑ along b, 34.6 at 3° from a and 160 at 3° from the normal to the ab plane, with a harmonic mean of 6.31. Their density-of-states mass, with all bands and valleys, is 10.7 mₑ. Two bands meet at the edge, to within 5 meV.", "The remaining notes are on the crystal's structure and ground state.", "Its volume ends 5% smaller than in the measured structure from which it began. The calculation leaves out thermal and zero-point expansion."], "on_the_method": {"known_error": "We have no test on crystals of molecules or on bands as narrow as its electrons' and holes', whose masses depend strongly on the functional, and whose real carriers often hop as small polarons."}}, "run_times": {"this_property": ["r²SCAN+rVV10 single point with band energies, 5 runs (66 atoms, 18 k-points): from 26 s (bands at 28 k-points) to 3.1 min (bands at 320 k-points) on 16 vCPUs, summing to 9.9 min.", "BoltzTraP2, band interpolation and Boltzmann transport (66 atoms, 10 bands, 310 irreducible k-points): 4 s on 4 vCPUs (AMD EPYC).", "Together these used 2.7 vCPU-hours."]}}